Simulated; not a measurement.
{"formula": "Ba2BiTaO6", "space_group": "C2/m", "property": "point defect", "of": {"defect": "W on Ta's site"}, "method": {"name": "r²SCAN supercell at one k-point, searched from several starting structures in PBEsol, corrected for its size, and set against HSE06's band edges", "program": "VASP 6.6.1, with our DFT code for the band edges and the permittivity, and pydefect 0.10.1 for the correction", "known_error": "Twenty donors' levels were 0.15 eV from measured ones on average, but the seven deeper than 0.1 eV were 0.4 off and the worst 1.4; formation energies were 0.5 eV off for Schottky and Frenkel pairs, nearly all in halides, and a like calculation of neutral oxygen vacancies was 0.8 eV off."}, "notes": ["Charges from +1 to −3 were calculated, in a supercell of 60 atoms whose images lie 10.5 Å apart. There, at one mean-value k-point, away from Γ, VASP relaxed 16 defect structures with PBEsol, and then, with r²SCAN, the best at each charge that the defect held. A relaxation stops, often at its first step in the second functional, once it is predicted to gain under 4 meV more in the first or 8 meV in the second, and that gain is counted. One that runs out of steps may have up to 50 meV left. The size correction (after Kumagai and Oba) uses a static permittivity of 86 to 122 by axis.", "The band edges are HSE06's, by our DFT code, 3.5 eV apart. Aligned by the mean electrostatic potential, HSE06's valence-band top lies 0.50 eV below r²SCAN's, and its conduction-band bottom 0.20 eV above r²SCAN's, whose gap is 2.84 eV with the supercell's settings. These values leave out spin–orbit coupling, which narrows the ground state's gap by 0.59 eV. Unless it is said below, a deep level stays put while those edges move, so its depth changes by that edge's shift.", "Each charge's spin was chosen at a k-point that splits degenerate levels, and in PBEsol unless another came close there, so a higher one may be the true one. Only the nearest neighbours are listed, so longer bonds may be left out.", "Spin–orbit coupling is left out, though it is strong in the 5d shell of W, so any level or spin that involves that shell is less sure.", "The remaining notes are on the crystal's structure and ground state.", "With spin–orbit coupling a gap in r²SCAN is usually too narrow, so it needn't be nearer the real one than the gap without."], "caution": "Some of these results are doubtful; see the notes after them.", "values": {"stable_charges": null, "transition_levels": null}, "structure": {"cell": {"a": 10.462, "b": 6.046, "c": 6.11, "beta": 125.29}, "sites": [["Ba", "4i", 0.2488, 0, 0.7442], ["Bi", "2a", 0, 0, 0], ["Ta", "2d", 0, 0.5, 0.5], ["O", "4i", 0.2712, 0, 0.2073], ["O", "8j", 0.0347, 0.2678, 0.3073]], "relaxed_in": "r²SCAN", "starting_structure": "a calculated one from the Materials Project"}, "ground_state": {"method": "r²SCAN", "program": "our DFT code", "energy_above_hull_meV_per_atom": 10, "magnetic_order": "none"}, "notes_on_the_results": {"notes": ["The perfect crystal gains by a distortion that a defect or a carrier set off in another calculation, so it is probably unstable at 0 K, and these numbers are for the undistorted form.", "The defect's levels aren't settled, since at a charge of −2 and −3 the whole cell rearranged. Started from the same rearrangement, the perfect supercell gains nothing that matters in PBEsol, so the rearrangement is the defect's own, and reaches too far for this cell.", "The study goes on without counting those runs of the defect, so none of the numbers below is settled. That leaves no calculated state at a charge of −2 and −3, though one there may be stable. It may lie far lower, so any formation energy below may be far too high, and any charge beyond those that were calculated is a guess. As the Fermi level rises through the gap, the defect's charge goes from +1 to 0, then −1. (+1/0) lies 2.67 eV above the valence-band top and 0.86 eV below the conduction-band bottom. (0/−1) lies 2.93 eV above the valence-band top and 0.61 eV below the conduction-band bottom. A missing state could only deepen the donor level.", "At a charge of +1, it has 6 O at 1.93 Å, where Ta had 6 O at 2.00 Å. At a charge of 0, with one unpaired electron and 79% of the atoms' spin on one W, it has 6 O at 1.92 to 2.03 Å, where Ta had 6 O at 2.00 Å. At a charge of −1, with two unpaired electrons and 84% of the atoms' spin on one W, it has 6 O at 2.01 to 2.08 Å, where Ta had 6 O at 2.00 Å.", "Formation energy, not settled: 1.01 eV with the Fermi level in mid-gap (−0.76 eV at the valence-band top and 1.31 eV at the conduction-band bottom), under the conditions of growth that favour the defect most, with chemical potentials, counted from the elements at 0 K, of −4.79 eV for W and −6.71 eV for Ta, in equilibrium with elemental Bi, solid Ba₂Bi₂O₅ from the Materials Project, solid BaBi₂O₄ (structure by analogy), solid Ba₅Ta₄O₁₅ from the Materials Project and solid Ba₂WO₅ from the Materials Project. Where the energy is below zero, the defect would form until it had moved the Fermi level. These energies put the crystal 10 meV per atom above its competing phases of other formulas, which is within the functional's error, so it is taken as level with them, which narrows the chemical potentials' range or fixes them.", "At a charge of 0 the defect can capture a hole from the valence-band top, which frees 2.67 eV. Its luminescence isn't settled, since its levels aren't, so these numbers are only for information. The atoms then move, by 2.2 amu^½ Å in mass-weighted distance, and give 0.98 eV to phonons, so the emission peaks at 1.69 eV. Of that relaxation, 0.38 eV is the correction for the cell's size, mostly for the ions' polarisation beyond it. The motion and its forces are only those within the cell. By the forces that set off that motion, the phonons' mean energy is 77 meV, and so the Huang–Rhys factor is 13. That makes the band 0.65 eV wide at half its height in the cold, and 0.68 eV at 300 K. The two states' parabolas cross 0.73 eV up, which is the classical barrier to capture without light. Any error in HSE06's gap passes into these energies.", "At a charge of −2 and −3 at least one starting structure didn't settle, or rearranged the whole cell, and is left out. Where W has a partly filled d or f shell, its levels are less sure, since r²SCAN misplaces such a shell.", "These further numbers aren't settled. States at a charge of −2 and −3 aren't counted, since the whole cell rearranged. If they are counted, then by r²SCAN's own states, at +1, 0, −1, −2 and −3, (+1/−3) lies 0.89 eV below the conduction-band bottom, and the uncounted state at a charge of −2 misses being stable by 0.60 eV.", "The remaining notes are on the crystal's structure and ground state.", "Without spin–orbit coupling, a wide gap in r²SCAN of an oxide of Bi is typically within about 10% of the measured edge of absorption."]}, "run_times": {"this_property": ["Our DFT code, r²SCAN single point (10 atoms, 4×4×4 k-mesh): 7 s on 4 vCPUs (AMD EPYC).", "Our DFT code, HSE06 single point with band energies (10 atoms, 4×4×4 k-mesh, bands at 1 k-point): 62 s on 16 vCPUs (AMD EPYC).", "Our DFT code, r²SCAN single point with band energies (10 atoms, 5×5×5 k-mesh, bands at 4 k-points): 13 s on 4 vCPUs (AMD EPYC).", "Our DFT code, r²SCAN DFPT Γ-point phonons, permittivity and Born charges with their ground state (10 atoms, 105 k-points, further k-points of its own for the field's response): 30 s on 16 vCPUs (AMD EPYC).", "Our DFT code, r²SCAN DFPT Γ-point phonons with their ground state (10 atoms, 7×7×7 k-mesh): 33 s on 16 vCPUs (AMD EPYC).", "pydefect, finite-size charge corrections, 22 runs: 2 s each on 4 vCPUs (Intel Xeon), summing to 44 s.", "Its runs, timed or not, include those on the perfect crystal, and any on an element, but not those behind its hull of competing phases."]}}